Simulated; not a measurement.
{"formula": "CuZnIn2", "space_group": "Amm2", "property": "relaxed structure and formation energy", "method": {"name": "r²SCAN", "program": "dft", "known_error": "On alloys and other crystals with few anions or none in our tests, it missed measured formation enthalpies by 0.05 eV per atom and volumes by 1.5% on average. Its competing phases and elements may have used any of our builds. Put on one zero, their energies agreed within 0.13 meV per atom in nine of ten, but about one magnetic run in fifty ended in another state."}, "notes": ["The hull is built from a list of measured and predicted phases of these elements, in the same method. Most of those were relaxed by a learned potential and then loosely by DFT, which in a few left the potential's cell as it was.", "In our tests the cohesive energies of 22 transition metals missed by 0.4 eV per atom on average, and a compound carries its elements' errors in proportion.", "The states at the Fermi level are averaged over about 0.1 eV.", "A label such as In1 counts that element's sites, in the structure's order.", "The formation energy is relative to fcc Cu, hcp Zn and tetragonal In.", "Our list of phases has no other structure of this formula, so none was compared."], "structure": {"cell": {"a": 4.148, "b": 3.736, "c": 9.734}, "sites": [["Cu", "2a", 0, 0, 0], ["Zn", "2b", 0.5, 0, 0.144], ["In", "2a", 0, 0, 0.7224], ["In", "2b", 0.5, 0, 0.4251]], "relaxed_in": "r²SCAN", "before_relaxation": {"source": "a calculated one from the Alexandria database", "space_group": "Pm", "cell": {"a": 3.824, "b": 4.128, "c": 5.327, "beta": 109.78}, "sites": [["Cu", "1a", 0, 0, 0], ["Zn", "1b", 0.1523, 0.5, 0.2929], ["In", "1a", 0.7284, 0, 0.4503], ["In", "1b", 0.4344, 0.5, 0.8535]]}}, "values": {"formation_energy_eV_per_atom": 0.026, "energy_above_hull_meV_per_atom": 99, "cohesive_energy_eV_per_atom": 2.51, "band_gap_eV": 0.0, "states_at_fermi_level_per_eV_per_atom": 0.29, "unenhanced_sommerfeld_coefficient_mJ_per_K2_per_mol_of_atoms": 0.67, "density_g_per_cm3": 7.89, "volume_Å3_per_atom": 18.86, "magnetic_order": "none", "dimensions_of_bonding": 3, "is_polar": true, "nearest_neighbours_Å": {"Cu–Zn": 2.5, "Cu–In": 2.7, "Zn–In": 2.74}, "neighbours": {"Cu": "2 Zn at 2.50 Å and 7 In (1 at 2.70, 2 at 2.86 and 4 at 2.89 Å)", "Zn": "2 Cu at 2.50 Å and 7 In (1 at 2.74, 2 at 2.83 and 4 at 2.89 Å)", "In1": "3 Cu (1 at 2.70 and 2 at 2.86 Å), 4 Zn at 2.89 Å and 4 In at 3.42 Å", "In2": "3 Zn (1 at 2.74 and 2 at 2.83 Å), 4 Cu at 2.89 Å and 4 In at 3.42 Å"}, "shortest_distances_of_other_pairs_Å": {"Cu–Cu": 3.74, "Zn–Zn": 3.74}, "lowest_mixture_of_other_formulas": [{"formula": "Cu5Zn8", "space_group": "I-43m", "share_of_atoms": 0.406, "formation_energy_eV_per_atom": -0.126, "structure_is_from": "the Materials Project"}, {"formula": "In", "share_of_atoms": 0.312}, {"formula": "CuIn2", "space_group": "Fm-3m", "share_of_atoms": 0.281, "formation_energy_eV_per_atom": -0.078, "structure_is_by_analogy": true}], "energy_above_that_mixture_meV_per_atom": 99}, "notes_on_the_results": {"notes": ["DFT reaches this structure both by itself and after a learned potential has taken the relaxation's first steps. No distortion of lower symmetry was looked for, except any that an order of spins or orbitals brings, so the crystal may be unstable against one.", "The crystal's relaxation began in space group Pm with 4 atoms in the primitive cell, and ended within 0.03 Å of the higher symmetry of space group Amm2.", "No lower state came from starting with parallel spins."]}, "run_times": {"relaxation_and_ground_state": ["The learned potential PET-MAD, first guess at the structure, which DFT may not use (4 atoms): 9 s on 4 vCPUs (AMD EPYC).", "r²SCAN single point, 5 runs (4 atoms): from 10 s (120 k-points, spin-polarised) to 19 s (420 k-points, spin-polarised, light settings) on 4 vCPUs, summing to 64 s.", "r²SCAN relaxation, 2 runs (4 atoms): 23 s (200 k-points, 8 steps) and 71 s (480 k-points, 15 steps) on 4 vCPUs (Intel Xeon).", "r²SCAN relaxation (4 atoms, 2,926 k-points, 5 steps): 22 s on 16 vCPUs (AMD EPYC).", "r²SCAN single point with band energies (4 atoms, 576 k-points, bands at 783 k-points): 13 s on 16 vCPUs (AMD EPYC).", "Together these used 20 vCPU-minutes."]}}